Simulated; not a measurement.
{"stack_from_the_bottom_up": "TiN(001) | Mo(110)", "subject": "The electrical resistance and the adhesion of a clean, sharp join of two conductors, as at the floor of a via in a chip's wiring.", "series": ["Sharp joins of Mo and TiN (what changes is their faces or their orientation, and with those the strains of the match)", "Sharp joins with TiN(001) (what changes is the other conductor, and with it the match of the lattices)", "Sharp joins with Mo(110) (what changes is the other conductor, and with it the match of the lattices)"], "method": {"structure": "Plane-wave PAW r²SCAN in our DFT code, at 0 K, with a smooth cutoff centred on 510 eV and no spin–orbit coupling. The slab has 84 atoms and 47 Å², with vacuum beyond it and a dipole correction. Its crystals share one plane lattice, at which each bulk was relaxed along the normal. Each lead's outer planes keep that bulk's spacing, and the upper ones move as one block. The rest was relaxed with 18 k-points in the plane and 0.2 eV of Gaussian smearing, without spin.", "search": "The learned potentials PET-MAD-XS and PET-MAD proposed forms, in 450 relaxations and short anneals. Those varied each crystal's translation and twin, and the number of each lead's atoms at its face (by whole formula units), which come from or go to its bulk. 2 of 2 independent searches ended within 0.01 J/m² of PET-MAD's lowest. r²SCAN relaxed 4 forms, and the lowest that kept both leads' crystals whole is given. The faces, their terminations and orientation, and the repeat were chosen, and not searched. The interfaces were kept sharp, so mixing and reaction weren't tried.", "resistance": "Landauer transmission at zero bias between two semi-infinite perfect crystals, from plane-wave PAW DFT in our DFT code, in r²SCAN, PBEsol and LAK (the meta-GGA of Lebeda, Aschebrock and Kümmel), all on one structure. The junction's potential comes from a slab of 169 atoms, with about 15 Å or more of each crystal, k-points that span 38 Å or more, a Gaussian smearing of 0.1 eV and no search for lower electronic states. Each crystal's potential comes from a bulk run of its own. The plane waves fade out smoothly around 510 eV in r²SCAN, 480 eV in PBEsol and 570 eV in LAK. The conductance per area, G, is averaged over the electrons' energies at 300 K, with the atoms at rest, and is summed over 112 inequivalent k-points in r²SCAN, on a fixed mesh of 22×10. With G₁ and G₂ the perfect crystals' ballistic conductances, the specific resistance is 1/G − (1/G₁ + 1/G₂)/2, a formula that takes the arriving electrons' directions to be randomised. 1 fΩ m² is 10⁻¹⁵ Ω m².", "adhesion": "The work of adhesion parts two materials. A bare lead is left with a perfect, pure face, for which any atoms come from or go to its bulk. Each half keeps the stack's plane lattice, and was shaken and relaxed by r²SCAN, with no search for reconstructions. The energies are single points with 36 k-points and 0.15 eV of smearing, extrapolated to none, each with a search for lower electronic states, which tries other magnetic orders in r²SCAN only. PBEsol and RPBE use r²SCAN's structures, scaled evenly to their own mean volume of the two leads."}, "checks_and_errors": {"resistance": "This method missed its lab check. On sharp joins of 27 pairs of elemental metals, the main method differed from the resistances measured in cold, mostly sputtered multilayers by a factor of 1.8 on average, with 16 too high, and several off by over threefold. A magnet counted by a quarter of the sum of its two spins' resistances. Without the 4 pairs that mix most in those samples the mean factor was 1.6. Where two pairs' measurements differ by over 75%, it ordered them rightly 83% of the time. Through a layer of h-BN it was many orders of magnitude under the one measurement, whose transferred sheet may not have been in clean contact. We found no usable measurement for a conducting liner, a residue or a compound's join. As a second code, SIESTA with TBtrans repeated 88 of our smaller junctions in PBEsol, on the same structures and by the same formula. Of those, 53 had a liner or residue, and 81 were drawn at random. It gave no result on 2 more. It hadn't finished 2 more. Our DFT code's whole resistance differed from SIESTA's by a median 1.9%, and by at most 17%.", "adhesion": "Works of adhesion missed our lab check, on 12 similar pairs, nearly all with Cu. Clean cells at 0 K differed from the measurements, most of which were made hot, by 99% of their size on average (10 too high).", "our_tests_of_these_stacks": "In 12 stacks, longer leads with refined k-points moved the resistance by under 4%, but by 9% through graphene. In eight, denser k-points moved the work by under 1%. Relaxing 4 Å more of each lead moved the work by up to 3%, and the resistance by up to 4% in six joins and by 5, 9 and 21% through three crystalline films. In 12 joins drawn at random, a search of twice the effort from another seed found a form over 0.01 J/m² lower once, by 0.02 J/m². Another orientation can change both values far more. ", "limits": "A real join is often rough, mixed or contaminated. A small repeat has no widely spaced misfit dislocations, and fixes the crystals' orientation and strain."}, "layers_in_r²SCAN": {"lower TiN": {"crystal": "rock salt", "surface_cells": 5, "principal_strains_in_the_plane_percent": [2.6, 2.1], "strain_along_the_normal_percent": -1.0}, "upper Mo": {"crystal": "bcc", "surface_cells": 7, "principal_strains_in_the_plane_percent": [-2.0, -2.5], "strain_along_the_normal_percent": 2.1, "least_angle_between_its_closest_rows_of_metal_atoms_and_those_of_the_crystal_below_deg": 9}, "atoms_added_to_the_lower_and_the_upper_lead's_perfect_face": [0, -1]}, "resistance": {"by_method": {"r²SCAN": {"specific_resistance_fOhm_m2": 1.01, "conductance_per_fOhm_m2": 0.5349, "perfect_crystal's_ballistic_conductance_per_fOhm_m2": {"lower TiN": 1.12, "upper Mo": 1.21}, "percent_of_channels_reflected": {"lower TiN": 52.4, "upper Mo": 55.9}, "percent_that_must_reflect_for_want_of_a_channel_at_the_same_wavevector_of_this_cell": {"lower TiN": 16.0, "upper Mo": 22.0}, "change_in_the_resistance_on_every_other_k_point_percent": -2.7}, "PBEsol": {"specific_resistance_fOhm_m2": 0.979, "conductance_per_fOhm_m2": 0.5473, "perfect_crystal's_ballistic_conductance_per_fOhm_m2": {"lower TiN": 1.12, "upper Mo": 1.25}, "percent_of_channels_reflected": {"lower TiN": 51.0, "upper Mo": 56.1}, "percent_that_must_reflect_for_want_of_a_channel_at_the_same_wavevector_of_this_cell": {"lower TiN": 14.0, "upper Mo": 22.0}, "change_in_the_resistance_on_every_other_k_point_percent": -2.4}, "LAK": {"specific_resistance_fOhm_m2": 1.06, "conductance_per_fOhm_m2": 0.5182, "perfect_crystal's_ballistic_conductance_per_fOhm_m2": {"lower TiN": 1.13, "upper Mo": 1.17}, "percent_of_channels_reflected": {"lower TiN": 54.0, "upper Mo": 55.8}, "percent_that_must_reflect_for_want_of_a_channel_at_the_same_wavevector_of_this_cell": {"lower TiN": 18.0, "upper Mo": 21.0}, "change_in_the_resistance_on_every_other_k_point_percent": -1.3}}, "range_across_methods_as_percent_of_their_mean": 8.0, "what_it_adds_to_a_via_of_10_by_10_nm_in_r²SCAN_ohm": 10.1, "specific_resistance_if_the_join_scattered_every_electron_at_random_from_r²SCAN's_leads_fOhm_m2": 0.857}, "adhesion": {"lower TiN | upper Mo": {"work_of_adhesion_J_m2": {"r²SCAN": 2.66, "PBEsol": 2.91, "RPBE": 2.07}, "work_functions_of_the_parted_faces_in_r²SCAN_eV": {"lower half": 2.83, "upper half": 4.71}}}, "other_low_forms": [{"r²SCAN_energy_over_the_given_form_J_m2": 0.024, "atoms_added_to_the_lower_and_the_upper_lead's_perfect_face": [0, -2], "r²SCAN_specific_resistance_fOhm_m2": 1.08}], "with_copper_for_comparison": {"TiN(001) | Cu(111)": {"specific_resistance_fOhm_m2": {"r²SCAN": 1.51, "PBEsol": 1.48, "LAK": 1.51}, "work_of_adhesion_J_m2": {"r²SCAN": 1.32, "PBEsol": 1.43, "RPBE": 0.7}}, "Cu(111) | Mo(110)": {"specific_resistance_fOhm_m2": {"r²SCAN": 1.46, "PBEsol": 1.39, "LAK": 1.53}, "work_of_adhesion_J_m2": {"r²SCAN": 3.58, "PBEsol": 3.82, "RPBE": 2.85}}}, "bonds_and_charges_in_r²SCAN": {"lower TiN | upper Mo": {"spacing_of_the_two_first_layers_A": 2.13, "their_ranges_of_heights_A": [0.47, 0.3], "pairs_of_the_two_materials": {"N-Mo": {"shortest_A": 2.11, "within_2.59_A": {"per_nm2": 12.8, "mean_A": 2.2}}, "Ti-Mo": {"shortest_A": 2.56, "within_3.48_A": {"per_nm2": 46.9, "mean_A": 3.04}}}, "atoms_at_the_interface": {"lower TiN": {"N": {"atoms": 5, "mean_bader_charge_e": -1.79}, "Ti": {"atoms": 5, "mean_bader_charge_e": 1.68}}, "upper Mo": {"Mo": {"atoms": 6, "mean_bader_charge_e": 0.08}}}}, "the leads' deeper relaxed planes": {"lower TiN": {"N": {"atoms": 10, "mean_bader_charge_e": -1.83}, "Ti": {"atoms": 10, "mean_bader_charge_e": 1.83}}, "upper Mo": {"Mo": {"atoms": 14, "mean_bader_charge_e": 0.01}}}, "net_bader_charge_e_per_nm2": {"lower TiN": -1.1, "upper Mo": 1.1}}, "structure": {"about": "The relaxed slab. Its first 20 atoms and its next 14 are perfect crystal, which the lower and the upper lead continue.", "cell_A": [[4.344, 0.0, 0.0], [-2.172, 10.8041, 0.0], [0.0, 0.0, 33.0]], "atoms_A": [["N", 2.172, 0.0, 8.595], ["N", 0.0, 2.161, 8.595], ["N", 2.172, 4.322, 8.595], ["N", 0.0, 6.482, 8.595], ["N", 2.172, 8.643, 8.595], ["Ti", 0.0, 0.0, 8.595], ["Ti", 2.172, 2.161, 8.595], ["Ti", 0.0, 4.322, 8.595], ["Ti", 2.172, 6.482, 8.595], ["Ti", 0.0, 8.643, 8.595], ["N", 0.0, 0.0, 6.5], ["N", 2.172, 2.161, 6.5], ["N", 0.0, 4.322, 6.5], ["N", 2.172, 6.482, 6.5], ["N", 0.0, 8.643, 6.5], ["Ti", 2.172, 0.0, 6.5], ["Ti", 0.0, 2.161, 6.5], ["Ti", 2.172, 4.322, 6.5], ["Ti", 0.0, 6.482, 6.5], ["Ti", 2.172, 8.643, 6.5], ["Mo", 2.172, 10.187, 23.812], ["Mo", 0.0, 8.643, 23.812], ["Mo", 2.172, 7.1, 23.812], ["Mo", 0.0, 5.556, 23.812], ["Mo", 2.172, 4.013, 23.812], ["Mo", 0.0, 2.47, 23.812], ["Mo", 2.172, 0.926, 23.812], ["Mo", 0.0, 0.926, 26.086], ["Mo", 0.0, 10.187, 26.086], ["Mo", 2.172, 8.643, 26.086], ["Mo", 0.0, 7.1, 26.086], ["Mo", 2.172, 5.556, 26.086], ["Mo", 0.0, 4.013, 26.086], ["Mo", 2.172, 2.47, 26.086], ["N", 0.0, 0.084, 14.887], ["N", 2.172, 2.199, 14.787], ["N", 0.0, 4.282, 14.787], ["N", 2.171, 6.397, 14.886], ["N", 0.0, 8.643, 15.21], ["Ti", 2.173, 0.115, 14.841], ["Ti", 0.0, 2.205, 14.744], ["Ti", 2.172, 4.276, 14.744], ["Ti", -0.001, 6.366, 14.84], ["Ti", 2.172, 8.643, 15.093], ["N", 0.0, 10.786, 12.791], ["N", 0.0, 2.154, 12.718], ["N", 2.172, 4.327, 12.718], ["N", 0.0, 6.499, 12.79], ["N", 2.172, 8.643, 12.913], ["Ti", 2.172, 10.759, 12.826], ["Ti", 2.172, 2.146, 12.729], ["Ti", 0.0, 4.336, 12.729], ["Ti", 2.171, 6.527, 12.826], ["Ti", 0.0, 8.643, 12.915], ["N", -2.171, 10.788, 10.713], ["N", 2.172, 2.152, 10.671], ["N", 0.0, 4.33, 10.671], ["N", 2.171, 6.499, 10.713], ["N", 0.0, 8.643, 10.742], ["Ti", 0.0, 10.763, 10.688], ["Ti", 0.0, 2.141, 10.657], ["Ti", 2.172, 4.341, 10.657], ["Ti", 0.0, 6.524, 10.688], ["Ti", 2.172, 8.643, 10.688], ["Mo", 2.171, 5.853, 16.966], ["Mo", -0.001, 4.078, 16.892], ["Mo", 2.173, 2.403, 16.892], ["Mo", 0.0, 0.629, 16.967], ["Mo", 0.0, 9.91, 17.191], ["Mo", 0.0, 7.376, 17.19], ["Mo", 2.173, 7.102, 19.312], ["Mo", 0.0, 5.55, 19.259], ["Mo", 2.171, 4.023, 19.189], ["Mo", 0.001, 2.458, 19.189], ["Mo", 2.171, 0.931, 19.259], ["Mo", 2.171, 10.184, 19.312], ["Mo", 0.0, 8.643, 19.418], ["Mo", 2.172, 8.643, 21.586], ["Mo", 0.0, 7.084, 21.58], ["Mo", 2.172, 5.548, 21.522], ["Mo", 0.0, 4.004, 21.502], ["Mo", 2.172, 2.479, 21.502], ["Mo", 0.0, 0.935, 21.522], ["Mo", 0.0, 10.202, 21.58]]}, "run_times": ["r²SCAN relaxation of a bulk crystal, in our DFT code, 2 runs (1 to 2 atoms): 5 to 6 s each on 8 vCPUs (AMD EPYC).", "r²SCAN relaxation of the bulk crystals on their common plane lattice, in our DFT code (2 atoms): 37 s on 16 vCPUs (AMD EPYC).", "search for the stack's forms with the learned potentials PET-MAD-XS and PET-MAD, 2 runs (84 atoms): 420 to 950 s each on 16 vCPUs (AMD EPYC, Intel Xeon).", "r²SCAN relaxation of the stack, in our DFT code, 4 runs (83 to 85 atoms): 17 to 25 s each on one H200.", "r²SCAN single point of a strained bulk crystal, in our DFT code (1 atoms): 26 s on 16 vCPUs (AMD EPYC).", "r²SCAN single point, in our DFT code, 3 runs (50 to 84 atoms): 22 to 49 s each on one H200.", "r²SCAN relaxation of one of the parted halves, in our DFT code (50 atoms): 14 s on one H200.", "PBEsol relaxation of a bulk crystal, in our DFT code (2 atoms): 9 s on 16 vCPUs (AMD EPYC).", "PBEsol relaxation of a bulk crystal, in our DFT code (1 atoms): 5 s on 8 vCPUs (AMD EPYC).", "PBEsol single point, in our DFT code, 2 runs (50 to 84 atoms): 26 to 29 s each on one H200.", "RPBE relaxation of a bulk crystal, in our DFT code (2 atoms): 12 s on 16 vCPUs (AMD EPYC).", "RPBE relaxation of a bulk crystal, in our DFT code (1 atoms): 5 s on 8 vCPUs (AMD EPYC).", "RPBE single point, in our DFT code, 2 runs (50 to 84 atoms): 15 to 31 s each on one H200.", "r²SCAN relaxation of one of the parted halves, in our DFT code (35 atoms): 67 s on 16 vCPUs (AMD EPYC).", "r²SCAN single point, in our DFT code (35 atoms): 699 s on 16 vCPUs (AMD EPYC).", "PBEsol single point, in our DFT code (35 atoms): 375 s on 16 vCPUs (AMD EPYC).", "RPBE single point, in our DFT code (35 atoms): 311 s on 16 vCPUs (AMD EPYC).", "PBEsol single point of a strained bulk crystal, in our DFT code (1 atoms): 26 s on 16 vCPUs (AMD EPYC).", "RPBE single point of a strained bulk crystal, in our DFT code (1 atoms): 25 s on 16 vCPUs (AMD EPYC).", "r²SCAN transmission in our DFT code, 2 runs (168 to 169 atoms): 70 to 87 s each on one H200.", "PBEsol transmission in our DFT code (169 atoms): 59 s on one H200.", "LAK transmission in our DFT code (169 atoms): 74 s on one H200."]}